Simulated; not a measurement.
{"formula": "NbPd3", "space_group": "I4/mmm", "property": "lattice thermal conductivity", "of": {"temperature_K": 300}, "method": {"name": "the phonons' Boltzmann equation with three-phonon, four-phonon and isotope scattering but none by electrons, and wave-like tunnelling between branches, on forces from r²SCAN", "program": "The DFT code, phono3py 4.13 and FourPhonon 1.3, with our own scripts for the force constants", "known_error": "In our test on six metals, against the lattice's part in published calculations that have the electrons' scattering, three came within 15% and three were about 2 to 4 times too high, and four carbides and nitrides that we checked for their high values were 4 to 9 times too high."}, "notes": ["The conductivity is a mean over directions, for the perfect lattice as it is at 0 K, whether or not that survives to this temperature.", "The force constants were fitted to the forces in 96 randomly displaced supercells, without the long-range forces of Born charges, which need a gap.", "In r²SCAN the crystal has no gap, or one of under 0.1 eV. Heat that electrons carry, which is most of a good metal's, is left out, and so is their scattering of phonons. In our test, InAs, InSb and black phosphorus, whose calculated gaps are under 0.1 eV, came within 13% of their measured conductivities. Cu, TiC and θ-TaN came within 15% of the lattice's part in published calculations that have that scattering, but W was 4 times as high. Al was about 2 to 3.5 times as high as published even without it.", "The strongest bonds set the cubic forces' share, which says little of a loosely held atom.", "The carriers' medians are weighted by the heat that each mode carries, and that of the free path needn't be the product of the other two. These medians follow whichever modes still carry the heat, so more scattering can raise them.", "Branches are counted from the lowest at each wavevector.", "The phonons' mesh has 4,046 wavevectors, and a listed mode's share of the heat is that of all its equivalent wavevectors together. The modes nearest Γ also stand for the longer waves that the mesh misses, so their shares, and those of the lowest frequencies, depend on the mesh. The four-phonon rates are sampled at random, so the lifetime and share of a mode that is scattered mostly that way can be far off.", "Tunnelling between branches is in the conductivity, and is left out of the shares of the heat and of the medians. Tunnelling isn't calculated again for any figure in grains, with one isotope or without four-phonon scattering.", "The grains' walls are taken to scatter every phonon.", "The heat capacity and the diffusivity too are the vibrations' alone.", "The supercells' electrons are smeared by 0.2 eV, which weakens any anomaly that comes from the Fermi surface.", "Wavevectors q are in the reciprocal axes of the conventional cell."], "structure": {"cell": {"a": 3.901, "c": 8.027}, "sites": [["Nb", "2a", 0, 0, 0], ["Pd", "2b", 0, 0, 0.5], ["Pd", "4d", 0, 0.5, 0.25]], "relaxed_in": "r²SCAN", "starting_structure": "a measured one from the Crystallography Open Database"}, "values": {"conductivity_W_per_m_K": 11, "conductivity_by_axis_W_per_m_K": {"a": 11, "b": 11, "c": 8.9}, "isotopically_pure_conductivity_W_per_m_K": 11, "conductivity_in_100_nm_grains_W_per_m_K": 8.4, "lattice_thermal_diffusivity_mm2_per_s": 4.1, "isochoric_heat_capacity_MJ_per_m3_K": 2.59, "heat_carriers": {"median_free_path_nm": 15, "median_speed_km_per_s": 2.0, "median_lifetime_ps": 8.6, "percent_of_heat_capacity_that_carries_half_the_heat": 8.0}, "frequency_below_which_heat_is_carried_cm-1": {"50%": 112, "90%": 162}, "percent_of_heat_by_frequency_cm-1": {"0 to 20": 3, "20 to 40": 9, "40 to 60": 9, "60 to 80": 9, "80 to 100": 13, "100 to 120": 11, "120 to 140": 16, "140 to 160": 18, "160 to 180": 7, "over 180": 4}, "percent_of_heat_by_branch": {"1": 16, "2": 17, "3": 23, "4": 6, "5": 7, "6": 9, "7 to 12": 22}, "modes_that_carry_the_most_heat": [{"branch": 3, "at": "q = (1/17, 0, 0)", "equivalent_wavevectors": 4, "frequency_cm-1": 25, "speed_km_per_s": 5.0, "lifetime_ps": 77, "percent_of_heat": 2.1}, {"branch": 3, "at": "q = (1/17, 0, 1/7)", "equivalent_wavevectors": 8, "frequency_cm-1": 42, "speed_km_per_s": 5.3, "lifetime_ps": 22, "percent_of_heat": 1.3}, {"branch": 3, "at": "q = (0, 0, 1/7)", "equivalent_wavevectors": 2, "frequency_cm-1": 31, "speed_km_per_s": 5.1, "lifetime_ps": 58, "percent_of_heat": 1.1}, {"branch": 3, "at": "q = (1/17, 1/17, 0)", "equivalent_wavevectors": 4, "frequency_cm-1": 39, "speed_km_per_s": 5.4, "lifetime_ps": 34, "percent_of_heat": 1.0}, {"branch": 3, "at": "q = (1/17, 1/17, 1/7)", "equivalent_wavevectors": 8, "frequency_cm-1": 52, "speed_km_per_s": 5.4, "lifetime_ps": 16, "percent_of_heat": 0.9}, {"branch": 1, "at": "q = (1/17, 0, 1/7)", "equivalent_wavevectors": 8, "frequency_cm-1": 19, "speed_km_per_s": 2.5, "lifetime_ps": 59, "percent_of_heat": 0.8}, {"branch": 3, "at": "q = (2/17, 1/17, 1/7)", "equivalent_wavevectors": 16, "frequency_cm-1": 69, "speed_km_per_s": 5.2, "lifetime_ps": 9.1, "percent_of_heat": 0.8}, {"branch": 2, "at": "q = (1/17, 0, 0)", "equivalent_wavevectors": 4, "frequency_cm-1": 16, "speed_km_per_s": 3.1, "lifetime_ps": 67, "percent_of_heat": 0.7}], "heat_capacity_weighted_anharmonic_linewidth_percent_of_frequency": 0.75, "cubic_forces_at_classical_thermal_displacements_percent_of_harmonic": 15, "four_phonon_percent_of_heat_carrying_phonons_scattering": 16, "tunnelling_percent_of_conductivity": 1}, "ground_state": {"method": "r²SCAN", "program": "dft", "energy_above_hull_meV_per_atom": 0, "magnetic_order": "none"}, "notes_on_the_results": {"notes": ["The conductivity would be 24% higher without four-phonon scattering, and 4% lower in the relaxation-time approximation.", "Our own correction for the longest sound waves, which phono3py's mesh samples poorly, gives 4% of the conductivity.", "A separate calculation of its harmonic spectrum, by frozen waves, found no imaginary mode at its own wavevectors."]}, "run_times": {"this_property": ["Drawing of randomly displaced supercells: 1 s on 4 vCPUs (AMD EPYC).", "r²SCAN single point, 98 runs: from 9 s (16 atoms, 80 k-points) to 2.3 min (32 atoms, 100 k-points) on 16 vCPUs, summing to 56 min.", "r²SCAN single point, 2 runs (16 atoms, 75 k-points): 25 to 26 s each on 4 vCPUs (AMD EPYC).", "phono3py and FourPhonon, phonon Boltzmann transport with three-phonon scattering and randomly sampled four-phonon processes, after a fit of force constants to given forces (4 atoms, 4,046 three-phonon q-points): 2.4 min on 16 vCPUs (Intel Xeon).", "Together these used 16 vCPU-hours."]}}